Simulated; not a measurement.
{"formula": "Sr2MgRhO6", "space_group": "I4/m", "property": "electric field gradients and quadrupole couplings", "method": {"name": "r²SCAN", "program": "dft", "known_error": "In our tests on 74 crystals, none a known magnet or with a U, 83 quadrupole couplings lay typically 10% from the measured ones, but small ones can be far off, and in four salts with nearly degenerate d orbitals Fe's Mössbauer splittings were mostly 1.6 to 3 times too large."}, "notes": ["The gradients are for atoms at rest. Vzz is the tensor's principal value of largest size. A coupling is the size of eQVzz/h, for the isotope's tabulated quadrupole moment Q (Stone, IAEA, INDC(NDS)-0833, 2021). A site's number counts its element's sites in the structure's order.", "The gradients are those of the magnetic state, whose order, uneven filling of the orbitals or slight distortion can give a site a gradient or an asymmetry that the structure's symmetry forbids. Where it makes a site's atoms differ, the largest is given. An NQR line leaves out the hyperfine field of that order, which would split it.", "The remaining notes are on the crystal's structure and ground state.", "r²SCAN can choose the wrong magnetic order, or give one to a crystal that really has none."], "caution": "The crystal's structure or ground state is in some doubt; see the notes after the results.", "structure": {"cell": {"a": 5.534, "c": 7.922}, "sites": [["Sr", "4d", 0, 0.5, 0.25], ["Mg", "2a", 0, 0, 0], ["Rh", "2b", 0, 0, 0.5], ["O", "4e", 0, 0, 0.2576], ["O", "8h", 0.2241, 0.2914, 0]], "relaxed_in": "r²SCAN", "starting_structure": "a calculated one from the Alexandria database"}, "values": {"sites": {"Sr": {"Vzz_1e21_V_per_m2": -2.76, "asymmetry": 0.0, "isotope": "87Sr", "quadrupole_coupling_size_MHz": 20.3, "highest_NQR_line_MHz": 3.39}, "Mg": {"Vzz_1e21_V_per_m2": 0.161, "asymmetry": 0.01, "Vzz_axis": "along c (towards a neighbouring O)", "isotope": "25Mg", "quadrupole_coupling_size_MHz": 0.777, "highest_NQR_line_MHz": 0.233}, "Rh": {"Vzz_1e21_V_per_m2": 1.02, "asymmetry": 0.0}, "O1": {"Vzz_1e21_V_per_m2": 7.74, "asymmetry": 0.0, "isotope": "17O", "quadrupole_coupling_size_MHz": 4.79, "highest_NQR_line_MHz": 1.44}, "O2": {"Vzz_1e21_V_per_m2": 7.72, "asymmetry": 0.07, "isotope": "17O", "quadrupole_coupling_size_MHz": 4.78, "highest_NQR_line_MHz": 1.43}}}, "ground_state": {"method": "r²SCAN", "program": "dft", "energy_above_hull_meV_per_atom": 0, "magnetic_order": "antiferromagnetic"}, "notes_on_the_results": {"notes": ["The remaining notes are on the crystal's structure and ground state.", "The crystal's relaxation began in space group P2_1/c with 20 atoms in the primitive cell, and ended within 0.03 Å of the higher symmetry of space group I4/m.", "Without a U, the gap in r²SCAN of a compound with moments on an open d shell can be several times too narrow.", "The ground state leaves out spin–orbit coupling, which is strong on Rh, and can change or remove the moments, and with them the order and any gap."]}, "run_times": {"this_property": ["r²SCAN single point with electric field gradients (40 atoms, 96 k-points, spin-polarised): 58 s on 16 vCPUs (AMD EPYC)."]}}